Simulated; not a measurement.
{"formula": "CrSiTe4", "space_group": "C2/m", "property": "band gap", "method": {"name": "HSE06, without phonons or spin–orbit coupling", "program": "dft", "known_error": "In our tests HSE06 left no gap in two magnets that are measured to have one of about 1 eV or more."}, "notes": ["The calculation keeps the crystal's symmetry, so it could miss a gap that needs orbitals or charges to order, or atoms to pair.", "The remaining notes are on the crystal's structure and ground state.", "r²SCAN+rVV10 can give a metal moments that are too large, or that the real one lacks, and can choose the wrong order."], "caution": "The crystal's structure or ground state is in some doubt; see the notes after the results.", "structure": {"cell": {"a": 13.655, "b": 3.691, "c": 6.945, "beta": 114.8}, "sites": [["Cr", "2a", 0, 0, 0], ["Si", "2d", 0, 0.5, 0.5], ["Te", "4i", 0.1244, 0, 0.7854], ["Te", "4i", 0.3761, 0, 0.7158]], "relaxed_in": "r²SCAN+rVV10", "starting_structure": "a calculated one from the Alexandria database"}, "values": {"band_gap_eV": 0.0}, "ground_state": {"method": "r²SCAN+rVV10", "program": "dft", "energy_above_hull_meV_per_atom": 93, "band_gap_eV": 0.0, "band_gap_with_spin_orbit_eV": 0.0, "magnetic_order": "antiferromagnetic"}, "notes_on_the_results": {"notes": ["The remaining notes are on the crystal's structure and ground state.", "A non-collinear magnetic order, of which none was calculated, is likely to be lower."]}, "run_times": {"this_property": ["HSE06 single point with band energies, 2 runs (12 atoms, 4×4×4 k-mesh, bands at 7 k-points, spin-polarised): 48 to 54 s each on 32 vCPUs (AMD EPYC).", "PBEsol+U single point, 6 runs (12 atoms, 8 k-points, spin-polarised): 6 to 9 s each on 4 vCPUs (AMD EPYC), summing to 43 s.", "PBEsol+U search for the lowest filling of the orbitals (12 atoms, 8 k-points, spin-polarised, light settings): 5 s on 4 vCPUs (AMD EPYC).", "Together these used 58 vCPU-minutes."]}}